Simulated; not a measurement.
{"material": "a (111) superlattice of rock-salt MgO and CaO, with 1 and 1 planes of cations in turn, stress-free", "wanted": "its permittivity, soft modes and gap, as a capacitor's dielectric", "series": ["a (111) superlattice of rock-salt MgO and another oxide, with 1 and 1 planes of cations in turn, stress-free: that oxide changes", "a (hkl) superlattice of rock-salt MgO and CaO, with 1 and 1 planes of cations in turn, stress-free: the layers' plane changes", "a (111) superlattice of rock-salt MgO and CaO, stress-free: the number of planes of each changes"], "method": "Plane-wave PAW DFT in VASP 6.6.1 (a patched build, r10), at 0 K and without spin, in a neutral periodic cell, Mg₄Ca₄O₈. It has a cutoff of 600 eV, mostly the GW potentials, a correction for Pulay stress, and 32 k-points, moved a quarter of a step off Γ. The learned potential PET-MAD searched for distortions from 34 shaken starts, and PBEsol relaxed its lowest minimum. Each functional relaxed the atoms and the lattice itself, and went on downhill wherever a vibration at Γ was unstable, alone or with a strain, whose stiffness was taken from the learned potential. So only distortions with this cell's period were tried. Force constants are by central differences: along all 45 directions in PBEsol, and along the soft and polar ones (5 in r²SCAN+rVV10 and 5 in the LDA) in the others, with PBEsol's between the rest. Optical permittivities and Born charges are by perturbation theory, which VASP doesn't have for meta-GGAs. So each permittivity that is labelled r²SCAN+rVV10 has that functional's structure and forces, but PBEsol's optical part and Born charges on that structure. For fields of 1 MV/cm, the atoms are relaxed at fixed strain under the field's forces on their zero-field Born charges, with the symmetry that the field leaves. Gaps are on a finer mesh through Γ. A hybrid's is for the r²SCAN+rVV10 structure, as PBEsol's gap there plus the hybrid's change from it on a coarse mesh. The dielectric-dependent hybrid is PBE0 with its share of exact exchange set to 1 over PBEsol's mean optical permittivity there.", "definitions": "Permittivities are relative and at fixed strain, for one domain with classical ions at 0 K, and have no part from moving walls, hopping defects or carriers. a, b and c are the conventional axes of the ideal rock-salt structure, as this cell deforms them. Where it shears them, values along a, b and c are along the three perpendicular directions that lie nearest to them. A mean is a third of the trace. A numerical range is for every force constant being 0.1 eV/Å² stiffer or softer, and a permittivity is given as over a value where a direction that carries a dipole is too flat to resolve. The permittivity between two fields is the change in electric displacement over the change in field, each applied to the relaxed cell. An axis's soft mode is the lowest transverse vibration that gives at least a tenth of the ions' permittivity along it, or else the one that gives most. Where several give about a tenth, a slight change in the forces can change which that is. A negative frequency is an imaginary one. A polar distortion is one that allows a polarisation which the ions on their ideal sites wouldn't, and may be only a dopant's off-centring. Shifts are from the nearest ideal sites, less the anions' mean shift. Their polarisation has no part from the electrons, and includes that of the atoms that move around a dopant or vacancy, which isn't ferroelectricity. Space groups hold within 0.012 Å, and coordinations are Hoppe's effective ones. A cell's framework is the bonds of the cations on Mg's sites, up to 1.3 times each one's mean length. The cell counts as its phase while it keeps most of the ideal framework's bonds, gains few others, and keeps roughly its shape, so it may be tilted, distorted, or rebuilt around a dopant.", "known_errors": ["Against measurements, where the first method is judged by marks that were set beforehand. In these checks alone, a cell with any polar distortion counts as having a 1/ε of 0, since none of the measured crystals is ferroelectric.", "1/ε of rock-salt oxides at room temperature, in r²SCAN+rVV10, PBEsol and the LDA: 4 values are off by a mean 20%, 32% and 29%, or with signs −18%, −32% and −27% (mark 20%). That passes.", "1/ε between undoped oxides or their axes, in r²SCAN+rVV10, PBEsol and the LDA: 20 changes are off by 23%, 24% and 26% of their mean size (mark 50%); the sign is right in 20, 20 and 20 of 20 (mark 80%). That passes. Scored again afterwards, with each polar cell's own permittivity: 20 changes are off by 24%, 26% and 26% of their mean size; the sign is right in 20, 19 and 20 of 20.", "The permittivity in a field has no check against measurements for such oxides.", "Undoped oxides' soft modes at room temperature, in r²SCAN+rVV10, PBEsol and the LDA: 11 values are off by a mean 17%, 27% and 15%, or with signs −14%, −27% and −9% (mark 15%). That misses.", "Undoped oxides' lattice constants at room temperature, in r²SCAN+rVV10, PBEsol and the LDA: 12 values are off by a mean 0.2%, 0.3% and 1.2%, or with signs −0.2%, −0.3% and −1.2% (mark 0.5%). That passes.", "Undoped oxides' optical permittivity, which for the first method is PBEsol's on its structure, in r²SCAN+rVV10, PBEsol and the LDA: 7 values are off by a mean 15%, 16% and 15%, or with signs 15%, 16% and 15% (mark 10%). That misses.", "Undoped oxides' gaps, mostly optical ones, in HSE06, the dielectric-dependent hybrid, r²SCAN+rVV10, PBEsol and the LDA: 18 values are off by a mean 8%, 6%, 29%, 42% and 40%, or with signs −2.6%, 3.0%, −29%, −42% and −40% (mark 10%); 11 changes are off by 38%, 20%, 38%, 48% and 43% of their mean size (mark 50%); the sign is right in 10, 11, 10, 9 and 10 of 11 (mark 80%). That passes.", "No superlattice has a check against measurements.", "Measured films of about Mg₁₃Be₃O₁₆ have a permittivity of 18 (Lee and others), nearly twice MgO's, which this method misses: r²SCAN+rVV10 gives about 9.6, against MgO's 9.5.", "A finer k-mesh moved a soft mode's force constant by up to 0.1 eV/Å² in rutile, anatase and SrTiO₃, which is about 3% of a permittivity of 100, and 30% of one of 1,000. Equivalent axes can differ by as much. Four cases were repeated whole on finer meshes, which moved their gaps by under 1%.", "In the first 63 repeats in Quantum ESPRESSO, with other potentials, PBEsol's 1/ε differed by a median 3%. Soft crystals differed more: KTaO₃'s permittivity was about 330 here and 2,500 there, and BaO's 109 and 75.", "The learned potential slightly favours polar forms. Of the first 135 cells that were searched again from another seed, two ended lower, by 1 and 4 meV per formula unit. "], "static_permittivity_normal_to_the_layers": {"r²SCAN+rVV10": 12.5, "PBEsol": 13.5, "LDA": 12.7}, "static_permittivity_along_a_b_c": {"r²SCAN+rVV10": [12.7, 12.7, 12.7], "PBEsol": [13.5, 13.5, 13.5], "LDA": [12.7, 12.7, 12.7]}, "mean_static_permittivity": {"r²SCAN+rVV10": 12.7, "PBEsol": 13.5, "LDA": 12.7}, "optical_permittivity_along_a_b_c": {"PBEsol on the r²SCAN+rVV10 structure": [3.66, 3.66, 3.66], "PBEsol": [3.65, 3.65, 3.65], "LDA": [3.63, 3.63, 3.63]}, "normal to the layers": {"static_permittivity's_numerical_range": {"r²SCAN+rVV10": [12.4, 12.6], "PBEsol": [13.3, 13.6], "LDA": [12.6, 12.8]}, "permittivity_between_fields_of_±1_MV_per_cm": {"r²SCAN+rVV10": 12.5, "PBEsol": 13.5, "LDA": 12.7}, "polarisation_gained_in_each_field_uC_per_cm2": {"r²SCAN+rVV10": [1.02, 1.02], "PBEsol": [1.1, 1.1], "LDA": [1.03, 1.03]}, "energy_stored_in_each_field_J_per_cm3": {"r²SCAN+rVV10": [0.51, 0.51], "PBEsol": [0.55, 0.55], "LDA": [0.51, 0.51]}}, "soft_mode_along_a_b_c_per_cm": {"r²SCAN+rVV10": [330, 330, 330], "PBEsol": [316, 316, 316], "LDA": [336, 336, 336]}, "its_share_of_the_ions'_permittivity": {"r²SCAN+rVV10": [0.67, 0.67, 0.67], "PBEsol": [0.66, 0.66, 0.66], "LDA": [0.67, 0.67, 0.67]}, "the_cell's_lowest_and_highest_optical_vibration_per_cm": {"PBEsol": [176, 512]}, "gap_eV": {"r²SCAN+rVV10": 4.96, "PBEsol": 4.35, "LDA": 4.25, "HSE06": 6.16, "dielectric-dependent hybrid": 7.14}, "dielectric-dependent_hybrid's_share_of_exact_exchange": 0.274, "space_group": {"r²SCAN+rVV10": "R-3m", "PBEsol": "R-3m", "LDA": "R-3m"}, "a_b_c_A": {"r²SCAN+rVV10": [4.494, 4.494, 4.494], "PBEsol": [4.499, 4.499, 4.499], "LDA": [4.446, 4.446, 4.446]}, "angles_deg": {"r²SCAN+rVV10": [89.8, 89.8, 89.8], "PBEsol": [90.0, 90.0, 90.0], "LDA": [89.9, 89.9, 89.9]}, "volume_per_formula_unit_A3": {"r²SCAN+rVV10": 22.69, "PBEsol": 22.76, "LDA": 21.97}, "mean_polar_shift_of_Mg_along_a_b_c_A": {"r²SCAN+rVV10": [0.0, 0.0, 0.0], "PBEsol": [0.0, 0.0, 0.0], "LDA": [0.0, 0.0, 0.0]}, "what_explains_them_in_r²SCAN+rVV10": {"by_element": {"Mg": {"mean_bond_A": 2.174, "shortest_bond_A": 2.174, "coordination": 6.0, "largest_shift_A": 0.0, "mean_PBEsol_born_charge_along_a_b_c_e": [2.09, 2.09, 2.09]}, "Ca": {"mean_bond_A": 2.324, "shortest_bond_A": 2.324, "coordination": 6.0, "largest_shift_A": 0.0, "mean_PBEsol_born_charge_along_a_b_c_e": [2.31, 2.31, 2.31]}, "O": {"largest_shift_A": 0.13, "mean_PBEsol_born_charge_along_a_b_c_e": [-2.2, -2.2, -2.2]}}, "framework's_bonds": {"ideal": 48, "lost": 0, "new": 0}, "valence_edge": {"over_the_mean_potential_at_the_oxygen_cores_eV": 121.31, "elements'_shares": {"O": 0.98}}, "conduction_edge": {"over_the_mean_potential_at_the_oxygen_cores_eV": 126.27, "elements'_shares": {"Ca": 0.9, "O": 0.08}}}, "changes": {"from": "rock-salt MgO, stress-free", "1000 over the mean static permittivity": {"r²SCAN+rVV10": -26.7, "PBEsol": -25.1, "LDA": -27.5, "methods_agree_on_the_sign": "yes"}, "the gap, in eV": {"r²SCAN+rVV10": -0.79, "PBEsol": -0.3, "LDA": -0.79, "HSE06": -0.5, "dielectric-dependent hybrid": -0.97, "methods_agree_on_the_sign": "yes"}}, "r²SCAN+rVV10_structure": {"cell_A": [[4.5, 4.5, 0.013], [4.5, 0.013, 4.5], [4.487, 0.0, -4.487]], "fractional_positions": {"Mg": "0.0000 0.0000 0.5000; 0.0000 0.0000 0.0000; 0.5000 0.5000 0.0000; 0.5000 0.5000 0.5000", "Ca": "0.0000 0.5000 0.0000; 0.5000 0.0000 0.0000; 0.5000 0.0000 0.5000; 0.0000 0.5000 0.5000", "O": "0.9834 0.2417 0.2583; 0.5166 0.2583 0.7417; 0.9834 0.2417 0.7583; 0.4834 0.7417 0.2583; 0.0166 0.7583 0.7417; 0.5166 0.2583 0.2417; 0.0166 0.7583 0.2417; 0.4834 0.7417 0.7583"}}, "run_times": ["a search with the learned potential PET-MAD, 3 runs (16 atoms): 26 to 34 s each on 16 vCPUs (AMD EPYC).", "PBEsol relaxation in VASP, 6 runs (16 atoms): 27 to 173 s each on 16 vCPUs (AMD EPYC, Intel Xeon).", "PBEsol forces on displaced atoms in VASP, 3 runs (16 atoms): 86 to 340 s each on 16 vCPUs (AMD EPYC).", "r²SCAN+rVV10 relaxation in VASP, 3 runs (16 atoms): 439 to 951 s each on 16 vCPUs (AMD EPYC, Intel Xeon).", "PBEsol permittivity and Born charges by perturbation theory in VASP, 4 runs (16 atoms): 111 to 528 s each on 16 vCPUs (AMD EPYC, Intel Xeon).", "r²SCAN+rVV10 forces on displaced atoms in VASP, 4 runs (16 atoms): 383 to 694 s each on 16 vCPUs (AMD EPYC, Intel Xeon).", "r²SCAN+rVV10 relaxation under constant forces in VASP (16 atoms): 562 s on 16 vCPUs (Intel Xeon).", "r²SCAN+rVV10 levels on a fine mesh in VASP (16 atoms): 182 s on 16 vCPUs (AMD EPYC).", "PBEsol relaxation under constant forces in VASP (16 atoms): 156 s on 16 vCPUs (AMD EPYC).", "PBEsol levels on a fine mesh in VASP, 4 runs (16 atoms): 38 to 185 s each on 16 vCPUs (AMD EPYC, Intel Xeon).", "LDA relaxation in VASP, 3 runs (16 atoms): 36 to 184 s each on 16 vCPUs (AMD EPYC, Intel Xeon).", "LDA forces on displaced atoms in VASP, 3 runs (16 atoms): 42 to 253 s each on 16 vCPUs (AMD EPYC).", "LDA permittivity and Born charges by perturbation theory in VASP (16 atoms): 268 s on 16 vCPUs (Intel Xeon).", "LDA relaxation under constant forces in VASP (16 atoms): 103 s on 16 vCPUs (AMD EPYC).", "LDA levels on a fine mesh in VASP (16 atoms): 101 s on 16 vCPUs (AMD EPYC).", "HSE06 single point in VASP, 3 runs (16 atoms): 140 to 238 s each on 32 vCPUs (AMD EPYC, Intel Xeon).", "dielectric-dependent hybrid single point in VASP (16 atoms): 167 s on 32 vCPUs (AMD EPYC)."]}